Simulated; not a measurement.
{"formula": "CuCoO3", "space_group": "R-3", "property": "lattice thermal conductivity", "of": {"temperature_K": 600}, "method": {"name": "the phonons' Boltzmann equation with three-phonon, four-phonon and isotope scattering but none by spins, and wave-like tunnelling between branches, on forces from r²SCAN+U", "program": "The DFT code, phono3py 4.13 and FourPhonon 1.3, with our own scripts for the force constants", "known_error": "In our test of r²SCAN near 300 K on 44 crystals that are bonded in three dimensions, it lay typically 13% above single crystals' measured values and 50% above polycrystals', and one in ten was off by a factor of 2. None of those was a metal or a magnet, or held hydrogen."}, "notes": ["The conductivity is a mean over directions, for the perfect lattice as it is at 0 K, whether or not that survives to this temperature.", "The force constants were fitted to the forces in 142 randomly displaced supercells, with Born charges found by perturbation theory with PBEsol+U, on the crystal as relaxed in that, with a U of 3.32 eV on Co and 7 eV on Cu.", "The forces are those of the antiferromagnetic state that was calculated, at 0 K. Heat that the spins carry is left out, and so is their scattering of phonons. That scattering would lower the lattice's part, above all where the spins are disordered. In our test at 300 K, MnF₂, MnO and MnTe, and NiO and Fe₂O₃ with a U, came out at 0.7 to 1.4 times their measured conductivities, but Cr₂O₃ at 3.4 times.", "The strongest bonds set the cubic forces' share, which says little of a loosely held atom.", "The carriers' medians are weighted by the heat that each mode carries, and that of the free path needn't be the product of the other two. These medians follow whichever modes still carry the heat, so more scattering can raise them.", "Branches are counted from the lowest at each wavevector.", "The phonons' mesh has 1,089 wavevectors, and a listed mode's share of the heat is that of all its equivalent wavevectors together. The modes nearest Γ also stand for the longer waves that the mesh misses, so their shares, and those of the lowest frequencies, depend on the mesh.", "Tunnelling between branches is in the conductivity, and is left out of the shares of the heat and of the medians.", "The crystal is taken as perfectly ordered, and any mixing of its elements on one kind of site, as in a solid solution, would usually lower the conductivity, and greatly if their masses differ widely.", "The heat capacity and the diffusivity too are the vibrations' alone.", "Wavevectors q are in the reciprocal axes of the conventional cell.", "The remaining notes are on the crystal's structure and ground state.", "r²SCAN binds monovalent Cu in oxides too weakly against divalent Cu and the metal, by about 0.1 eV for each Cu atom in our test against measurement. So it makes Cu₂O unstable against CuO and Cu, though the real one is stable.", "r²SCAN+U can choose the wrong magnetic order, or give one to a crystal that really has none."], "caution": "The crystal's structure or ground state is in some doubt; see the notes after the results.", "values": {"conductivity_W_per_m_K": 15, "conductivity_by_axis_W_per_m_K": {"a": 15, "b": 15, "c": 16}, "isotopically_pure_conductivity_W_per_m_K": 15, "conductivity_in_100_nm_grains_W_per_m_K": 9.6, "conductivity_by_axis_within_one_100_nm_grain_W_per_m_K": {"a": 9.4, "b": 9.4, "c": 9.8}, "frequency_below_which_heat_is_carried_in_100_nm_grains_cm-1": {"50%": 133, "90%": 265}, "percent_of_heat_by_the_lowest_three_branches_in_100_nm_grains": 78, "lattice_thermal_diffusivity_mm2_per_s": 3.6, "isochoric_heat_capacity_MJ_per_m3_K": 4.2, "heat_carriers": {"median_free_path_nm": 43, "median_speed_km_per_s": 4.1, "median_lifetime_ps": 8.6, "percent_of_heat_capacity_that_carries_half_the_heat": 0.89}, "frequency_below_which_heat_is_carried_cm-1": {"50%": 109, "90%": 232}, "percent_of_heat_by_frequency_cm-1": {"0 to 50": 14, "50 to 100": 33, "100 to 150": 26, "150 to 200": 14, "200 to 250": 5, "250 to 300": 4, "over 300": 4}, "percent_of_heat_by_branch": {"1": 37, "2": 18, "3": 30, "4": 3, "5": 1, "6": 2, "7 to 30": 8}, "modes_that_carry_the_most_heat": [{"branch": 3, "at": "q = (1/11, 0, 0)", "equivalent_wavevectors": 6, "frequency_cm-1": 57, "speed_km_per_s": 7.8, "lifetime_ps": 42, "percent_of_heat": 7.2}, {"branch": 3, "at": "q = (0, 0, 1/3)", "equivalent_wavevectors": 2, "frequency_cm-1": 61, "speed_km_per_s": 7.2, "lifetime_ps": 61, "percent_of_heat": 4.0}, {"branch": 1, "at": "q = (1/11, 0, 1/3)", "equivalent_wavevectors": 6, "frequency_cm-1": 45, "speed_km_per_s": 4.1, "lifetime_ps": 77, "percent_of_heat": 3.6}, {"branch": 1, "at": "q = (1/11, 0, 0)", "equivalent_wavevectors": 6, "frequency_cm-1": 32, "speed_km_per_s": 4.4, "lifetime_ps": 63, "percent_of_heat": 3.5}, {"branch": 1, "at": "q = (0, 1/11, 1/3)", "equivalent_wavevectors": 6, "frequency_cm-1": 45, "speed_km_per_s": 4.1, "lifetime_ps": 64, "percent_of_heat": 3.0}, {"branch": 3, "at": "q = (1/11, 1/11, 0)", "equivalent_wavevectors": 6, "frequency_cm-1": 98, "speed_km_per_s": 7.6, "lifetime_ps": 15, "percent_of_heat": 2.0}, {"branch": 3, "at": "q = (1/11, 0, 1/3)", "equivalent_wavevectors": 6, "frequency_cm-1": 86, "speed_km_per_s": 7.5, "lifetime_ps": 12, "percent_of_heat": 1.9}, {"branch": 2, "at": "q = (1/11, 0, 0)", "equivalent_wavevectors": 6, "frequency_cm-1": 34, "speed_km_per_s": 4.6, "lifetime_ps": 26, "percent_of_heat": 1.6}], "heat_capacity_weighted_anharmonic_linewidth_percent_of_frequency": 1.3, "cubic_forces_at_classical_thermal_displacements_percent_of_harmonic": 18, "four_phonon_percent_of_heat_carrying_phonons_scattering": 5, "tunnelling_percent_of_conductivity": 2}, "structure": {"cell": {"a": 4.849, "c": 13.228}, "sites": [["Cu", "6c", 0, 0, 0.1468], ["Co", "6c", 0, 0, 0.3441], ["O", "18f", 0.0096, 0.3091, 0.253]], "relaxed_in": "r²SCAN+U (U = 2.3 eV on Co)", "starting_structure": "a calculated one from the Open Quantum Materials Database"}, "ground_state": {"method": "r²SCAN+U", "program": "dft", "energy_above_hull_meV_per_atom": 40, "magnetic_order": "antiferromagnetic"}, "notes_on_the_results": {"notes": ["The conductivity would be 5% higher without four-phonon scattering, and unchanged in the relaxation-time approximation.", "Our own correction for the longest sound waves, which phono3py's mesh samples poorly, gives 12% of the conductivity.", "The grains' walls are taken to scatter every phonon. The conductivity in grains includes 0.32 W/(m K) of tunnelling, which was calculated again with the walls' scattering added to the modes' widths. The values by axis within one grain include tunnelling.", "By the fitted force constants, the lowest optical mode at Γ is 204 cm⁻¹, moving the atoms mostly along c, with 87% of its kinetic energy on Cu and 10% on Co; and the lowest mode of the waves that double the cell, at q = (0, 1/2, 1), is 149 cm⁻¹, with 47% of its kinetic energy on Cu, 29% on Co and 24% on O. A mode can be low because its atoms are heavy, so these shares needn't show which atom is held most loosely.", "A separate calculation of its harmonic spectrum, by frozen waves, found no imaginary mode at its own wavevectors.", "The remaining notes are on the crystal's structure and ground state.", "One compound that might be among its lowest competing phases, Cu₅Co₁₉O₃₂ (structure by analogy, space group R3m, with 56 atoms in its primitive cell), went uncalculated, so the energy above the hull may be too low.", "The crystal has moments on Cu, which has no U, and in our tests on such compounds the gap in r²SCAN+U was typically a third of HSE06's."]}, "run_times": {"this_property": ["Drawing of randomly displaced supercells: 2 s on 4 vCPUs (Intel Xeon).", "r²SCAN+U single point, 146 runs (spin-polarised): from 19 s (40 atoms, 16 k-points) to 1.9 min (50 atoms, 24 k-points) on 16 vCPUs, summing to 1.7 h.", "PBEsol+U single point, 9 runs (10 atoms, spin-polarised): from 11 s (100 k-points) to 46 s (8×8×8 k-mesh) on 4 vCPUs, summing to 3.4 min.", "PBEsol+U relaxation (10 atoms, 6×6×6 k-mesh, spin-polarised, 7 steps): 29 s on 16 vCPUs (Intel Xeon).", "PBEsol+U search for the lowest filling of the orbitals (10 atoms, 3×3×3 k-mesh, spin-polarised, light settings): 97 s on 4 vCPUs (Intel Xeon).", "PBEsol+U single point with band energies (10 atoms, 432 k-points, bands at 247 k-points, spin-polarised): 23 s on 16 vCPUs (Intel Xeon).", "PBEsol+U single point with band energies, 2 runs (10 atoms, 432 k-points, spin-polarised): 47 s (bands at 30 k-points) and 57 s (bands at 67 k-points) on 4 vCPUs (Intel Xeon).", "PBEsol+U DFPT permittivity and Born charges with their ground state (10 atoms, 432 k-points, further k-points of its own for the field's response, spin-polarised): 2.9 min on 16 vCPUs (Intel Xeon).", "phono3py and FourPhonon, phonon Boltzmann transport with three-phonon scattering and randomly sampled four-phonon processes, after a fit of force constants to given forces (10 atoms, 1,089 three-phonon q-points): 4.6 min on 16 vCPUs (AMD EPYC).", "Together these used 30 vCPU-hours."]}}